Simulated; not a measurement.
{"formula": "ScRhGa5", "space_group": "P4/mmm", "property": "Bader charges", "method": {"name": "r²SCAN, with Bader's analysis of the density", "program": "our DFT code", "known_error": "In our tests on over 100 crystals, our DFT code's and VASP's mean charges of an element differed by 0.01 e in the median, and by about 0.3 e at most, in perchlorates, where our DFT code's match a calculation with all the electrons."}, "notes": ["Sites are numbered by element in the order of the structure's list, and are given only where an element's atoms differ by 0.05 e or more.", "A Bader charge is not an oxidation state: in a salt it's usually smaller, and in an alloy it also counts how the atoms share the space.", "Our own script averages the atoms' charges, and gives any maximum of the density on a bond between two like atoms of a non-metal or metalloid to those atoms.", "Electrons between the atoms, as in an electride, count as an atom's unless the density has a maximum there."], "structure": {"cell": {"a": 4.205, "c": 6.647}, "sites": [["Sc", "1a", 0, 0, 0], ["Rh", "1b", 0, 0, 0.5], ["Ga", "1c", 0.5, 0.5, 0], ["Ga", "4i", 0, 0.5, 0.2944]], "relaxed_in": "r²SCAN", "starting_structure": "a calculated one from the Open Quantum Materials Database"}, "values": {"mean_charges_e": {"Sc": 1.44, "Rh": -1.08, "Ga": -0.07}, "charges_of_unlike_sites_e": {"Ga1": -0.5, "Ga2": 0.03}, "mean_basin_volumes_Å3": {"Sc": 11.2, "Rh": 19.3, "Ga": 17.4}}, "ground_state": {"method": "r²SCAN", "program": "our DFT code", "energy_above_hull_meV_per_atom": 0, "magnetic_order": "none"}, "run_times": {"this_property": ["Our DFT code, r²SCAN single point with Bader charges (7 atoms, 720 k-points): 25 s on 4 vCPUs (AMD EPYC)."]}}